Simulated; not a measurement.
{"formula": "WSe2", "space_group": "P6_3/mmc", "property": "a dopant's or impurity's charge states, levels and formation energy", "of": {"defect": "interstitial Mg"}, "series": ["Guests between the atoms in WSe2 (P6_3/mmc)", "Mg between the atoms in different crystals"], "results": {"r²SCAN+rVV10": {"method": {"name": "r²SCAN+rVV10 supercell at one k-point, searched from several starting structures in PBEsol, corrected for its size, and set against HSE06's band edges, with the energies of the states that are stable or nearly so from a larger supercell of 114 atoms at four k-points", "program": "VASP 6.6.1 for the supercells and the alignment of the band edges, and our DFT code for the host's permittivities, gap in HSE06 and competing phases, with our own scripts for the search, the relaxations and the size correction", "known_error": "As it's run here, against 10 measured levels of interstitials (all in Si or Ge), this method was 0.08 eV off on average, or 7% of the gap (18% at worst), where guessing mid-gap is 27% off. Any that it didn't find in the gap (2) count as at its edge. That passed our mark. The tests of the method as it's run here weren't blind: the calculation, and our rules for which values count, were refined after results on those cases had been seen, though nothing was fitted to them. Formation energies were checked only for 8 interstitial 3d metals in Si, and were 0.43 eV (16%) from measured ones on average, and mostly too low.", "formation_energies": "They are VASP's, all raised by 0.01 eV, which is our DFT code's difference from it on single points at a charge of +2, each with its own elements. That is because VASP's PAW files here are lighter."}, "values": {"host_band_gap_in_HSE06_eV": 1.5, "stable_charges": [2, 1, 0], "further_charges_may_be_stable": true, "transition_levels": [{"charges": "+2/+1", "above_valence_band_eV": 1.15, "below_conduction_band_eV": 0.36}, {"charges": "+1/0", "above_valence_band_eV": null, "below_conduction_band_eV": null}], "formation_energy_with_fermi_level_at_valence_band_top_eV": {"+2": 1.4, "+1": 2.54, "0": 3.94}, "formation_energy_with_fermi_level_in_mid_gap_eV": 2.9, "growth_for_these_energies": {"favours_the_defect": "most", "chemical_potentials_from_elements_at_0_K_eV": {"Mg": -2.03}, "in_equilibrium_with": ["elemental W", "solid MgSe from the Materials Project"]}, "unpaired_electrons": {"+2": 0, "+1": 1, "0": 0}}, "bader_charges": {"method": "Bader's partition of r²SCAN+rVV10's density in our DFT code, on VASP's structures and spins, in units of e. They are usually much smaller than formal charges.", "by_the_cell's_charge": {"+2": {"guest": 1.67, "nearest_neighbours": [{"element": "Se", "count": 6, "mean_charge": -0.78, "in_the_perfect_crystal": -0.59}]}, "+1": {"guest": 1.62, "nearest_neighbours": [{"element": "Se", "count": 6, "mean_charge": -0.8, "in_the_perfect_crystal": -0.59}]}, "0": {"guest": 1.58, "nearest_neighbours": [{"element": "Se", "count": 6, "mean_charge": -0.81, "in_the_perfect_crystal": -0.59}]}}}, "second_code": {"method": "Our DFT code repeated the stable states in r²SCAN+rVV10 as single points on VASP's structures and spins, with its own PAW files and its own energies of the elements. It then searched each for a lower electronic state, with the spin free and the atoms held. The structures, the band edges, any change in a larger supercell and any hydrogen-like estimate are taken from the first calculation, so those aren't checked.", "levels_above_valence_band": {"(+2/+1)": {"VASP_eV": 1.15, "dft_eV": 1.15, "difference_as_percent_of_the_gap": 0.0}}, "formation_energy_from_the_elements_in_mid_gap": {"VASP_eV": 0.86, "dft_eV": 0.87, "difference_as_percent": 1.0}, "search_by_charge": {"+2": "It found no state more than 0.05 eV lower.", "+1": "It found no state more than 0.05 eV lower.", "0": "It found no state more than 0.05 eV lower."}}}, "HSE06": {"method": {"name": "HSE06 supercell at one k-point, with the atoms relaxed from where r²SCAN+rVV10 left them after a search in PBEsol, and corrected for its size, with r²SCAN+rVV10's changes of energy in a larger supercell of 114 atoms at four k-points", "program": "Our DFT code, after the semilocal runs in VASP 6.6.1, with our own scripts for the search, the relaxations and the size correction", "known_error": "As it's run here, against 9 measured levels of interstitials (all in Si or Ge), this method was 0.13 eV off on average, or 12% of the gap (28% at worst), where guessing mid-gap is 26% off. Any that it didn't find in the gap (2) count as at its edge. That missed our pass mark, since it lacked over a fifth of the levels. It gave no value for 1 more. The tests of the method as it's run here weren't blind: the calculation, and our rules for which values count, were refined after results on those cases had been seen, though nothing was fitted to them."}, "values": {"host_band_gap_eV": 1.51, "stable_charges": [2, 1, 0], "further_charges_may_be_stable": true, "transition_levels": [{"charges": "+2/+1", "above_valence_band_eV": 1.01, "below_conduction_band_eV": 0.51, "doubt": "One of its states may have a widely spread carrier, so it is less sure"}, {"charges": "+1/0", "above_valence_band_eV": 1.28, "below_conduction_band_eV": 0.24, "doubt": "One of its states may have a widely spread carrier, so it is less sure"}]}}, "DD-RSH-CAM": {"method": {"name": "DD-RSH-CAM supercell at one k-point, with the atoms relaxed from where r²SCAN+rVV10 left them after a search in PBEsol, and corrected for its size, with r²SCAN+rVV10's changes of energy in a larger supercell of 114 atoms at four k-points", "program": "Our DFT code, after the semilocal runs in VASP 6.6.1, with our own scripts for the search, the relaxations and the size correction", "known_error": "As it's run here, against 9 measured levels of interstitials (all in Si or Ge), this method was 0.23 eV off on average, or 20% of the gap (54% at worst), and mostly too high, where guessing mid-gap is 26% off. Any that it didn't find in the gap (2) count as at its edge. That missed our pass mark, since it lacked over a fifth of the levels. It gave no value for 1 more. The tests of the method as it's run here weren't blind: the calculation, and our rules for which values count, were refined after results on those cases had been seen, though nothing was fitted to them."}, "values": {"host_band_gap_eV": 1.51, "stable_charges": [2, 1, 0], "further_charges_may_be_stable": true, "transition_levels": [{"charges": "+2/+1", "above_valence_band_eV": 0.97, "below_conduction_band_eV": 0.54, "doubt": "One of its states may have a widely spread carrier, so it is less sure"}, {"charges": "+1/0", "above_valence_band_eV": 1.23, "below_conduction_band_eV": 0.27, "doubt": "One of its states may have a widely spread carrier, so it is less sure"}]}}}, "agreement": "The functionals r²SCAN+rVV10, HSE06 and DD-RSH-CAM agree that this defect can turn positive (a donor level), and that it is stable at a charge of +2, +1 and 0. A level counts here however deep it is, and needn't dope the crystal. Further charges may be stable in each. Of the levels that can be compared, (+2/+1) differs most: r²SCAN+rVV10, HSE06 and DD-RSH-CAM put it 77%, 67% and 64% of the way up their gaps, and differ by 13% of the gap. Levels that aren't settled in r²SCAN+rVV10 are left out of this comparison, and may differ more. These results aren't independent: the hybrids start from r²SCAN+rVV10's structures and spins, or from each other's, and try no other charge, and r²SCAN+rVV10 takes HSE06's band edges.", "formation_energy_from_the_elements_in_mid_gap": {"about": "The guest comes from its element at 0 K, and any atom that it replaces returns to its own, so no compound limits their chemical potentials. The Fermi level is in the middle of HSE06's gap, and each method has its own lowest charge there. The elements have r²SCAN's structures and magnetic orders in each method, but for weak moments and moves worth under 0.05 eV, and any change that r²SCAN found in a larger supercell is added in each. Unless it's noted otherwise, the r²SCAN and rev-vdW-DF2 values are VASP's, shifted by our DFT code's difference from it on single points in r²SCAN. The HSE06 value comes from the same code and supercells as its levels, with no dispersion forces. The rev-vdW-DF2 value comes from single points in VASP on r²SCAN's structures and spins, at each charge within 0.5 eV of the lowest in r²SCAN. HSE06's and rev-vdW-DF2's formation energies haven't been checked against measurements.", "r²SCAN+rVV10": {"program": "VASP, shifted towards our DFT code", "charge": 2, "energy_eV": 0.87}, "HSE06": {"program": "our DFT code", "charge": 2, "energy_eV": 1.15, "by_charge_with_fermi_level_at_valence_band_top_eV": {"+2": -0.36, "+1": 0.65, "0": 1.92}}, "rev-vdW-DF2": {"program": "VASP, shifted towards our DFT code", "charge": 2, "energy_eV": 0.97}, "agreement": {"on_the_sign": "they agree", "spread_eV": 0.28, "spread_as_percent_of_the_mean_size": 28}}, "explaining_quantities": {"about": "These are for the first supercell, and the charges that came out stable, except those whose energy is only an estimate. Each functional relaxes from the last one's structure, and stops once it's predicted to gain under 8 meV more (16 in r²SCAN, after its first step), so distances may be a few hundredths of an Å off its own minimum, or still the last one's. One k-point can split bonds that should be equal, by as much as 6% for a soft centre in a narrow gap, and so a splitting of that size doesn't show a real distortion. A guest's move off its site may be false too. Orbitals are Kohn–Sham ones at the supercell's one k-point, which misses the band edges, and count from that functional's own valence-band top with no correction for the cell's charge, so they aren't transition levels. The nearest atoms needn't all be bonded.", "host_band_edges_on_r²SCAN+rVV10's_structure_with_the_mean_potentials_aligned": {"r²SCAN+rVV10": {"valence_band_top_eV": 0.0, "conduction_band_bottom_eV": 1.12}, "HSE06": {"valence_band_top_eV": -0.2, "conduction_band_bottom_eV": 1.3}}, "host_static_permittivity_in_r²SCAN_principal_values": [6.3, 14.6, 14.6], "r²SCAN+rVV10": {"moments_and_shares": "within VASP's atomic spheres", "by_charge": {"+2": {"nearest_atoms_Å": {"Se": [2.59, 2.59, 2.59, 2.6, 2.6, 2.6]}, "largest_move_of_a_host_atom_Å": 0.11, "the_cell's_moment_μB": 0, "highest_filled_orbital": {"eV": -0.25, "percent_on_the_guest": 0}, "lowest_empty_orbital": {"eV": 1.18, "percent_on_the_guest": 5}}, "+1": {"nearest_atoms_Å": {"Se": [2.59, 2.59, 2.59, 2.6, 2.6, 2.6]}, "largest_move_of_a_host_atom_Å": 0.11, "the_cell's_moment_μB": 1, "moment_on_the_guest_μB": 0.05, "highest_filled_orbital": {"eV": 1.11, "percent_on_the_guest": 5}, "lowest_empty_orbital": {"eV": 1.24, "percent_on_the_guest": 5}}, "0": {"nearest_atoms_Å": {"Se": [2.58, 2.59, 2.59, 2.6, 2.6, 2.61]}, "largest_move_of_a_host_atom_Å": 0.12, "the_cell's_moment_μB": 0, "highest_filled_orbital": {"eV": 1.15, "percent_on_the_guest": 5}, "lowest_empty_orbital": {"eV": 1.41, "percent_on_the_guest": 0}}}}, "HSE06": {"moments_and_shares": "Hirshfeld's and Voronoi's, in our DFT code", "by_charge": {"+2": {"nearest_atoms_Å": {"Se": [2.59, 2.59, 2.59, 2.6, 2.6, 2.6]}, "largest_move_of_a_host_atom_Å": 0.1, "the_cell's_moment_μB": 0, "highest_filled_orbital": {"eV": -0.29, "percent_on_the_guest": 0}, "lowest_empty_orbital": {"eV": 1.56, "percent_on_the_guest": 11}}, "+1": {"nearest_atoms_Å": {"Se": [2.59, 2.59, 2.6, 2.6, 2.61, 2.61]}, "largest_move_of_a_host_atom_Å": 0.11, "the_cell's_moment_μB": 1, "moment_on_the_guest_μB": 0.09, "highest_filled_orbital": {"eV": 1.25, "percent_on_the_guest": 12}, "lowest_empty_orbital": {"eV": 1.62, "percent_on_the_guest": 10}}, "0": {"nearest_atoms_Å": {"Se": [2.59, 2.59, 2.6, 2.6, 2.61, 2.61]}, "largest_move_of_a_host_atom_Å": 0.11, "the_cell's_moment_μB": 0, "highest_filled_orbital": {"eV": 1.3, "percent_on_the_guest": 10}, "lowest_empty_orbital": {"eV": 1.83, "percent_on_the_guest": 1}}}}, "DD-RSH-CAM": {"moments_and_shares": "Hirshfeld's and Voronoi's, in our DFT code", "by_charge": {"+2": {"nearest_atoms_Å": {"Se": [2.59, 2.59, 2.59, 2.6, 2.6, 2.6]}, "largest_move_of_a_host_atom_Å": 0.1, "the_cell's_moment_μB": 0, "highest_filled_orbital": {"eV": -0.27, "percent_on_the_guest": 0}, "lowest_empty_orbital": {"eV": 1.55, "percent_on_the_guest": 11}}, "+1": {"no_atom_moved_in_this_functional": true, "nearest_atoms_Å": {"Se": [2.59, 2.6, 2.6, 2.6, 2.61, 2.61]}, "largest_move_of_a_host_atom_Å": 0.11, "the_cell's_moment_μB": 1, "moment_on_the_guest_μB": 0.09, "highest_filled_orbital": {"eV": 1.17, "percent_on_the_guest": 12}, "lowest_empty_orbital": {"eV": 1.61, "percent_on_the_guest": 10}}, "0": {"no_atom_moved_in_this_functional": true, "nearest_atoms_Å": {"Se": [2.59, 2.6, 2.6, 2.6, 2.61, 2.61]}, "largest_move_of_a_host_atom_Å": 0.12, "the_cell's_moment_μB": 0, "highest_filled_orbital": {"eV": 1.22, "percent_on_the_guest": 10}, "lowest_empty_orbital": {"eV": 1.83, "percent_on_the_guest": 1}}}}}, "structure": {"host": {"relaxed_in": "r²SCAN+rVV10", "relaxed_by": "our DFT code", "cell": {"a": 3.3, "c": 13.151}, "sites": [["W", "2c", "1/3", "2/3", 0.25], ["Se", "4f", "1/3", "2/3", 0.6234]], "starting_structure": "a measured one from the Crystallography Open Database"}, "defect_in_r²SCAN+rVV10": {"supercell_vectors_Å": [[9.9, 0.0, 0.0], [4.95, 8.574, 0.0], [0.0, 0.0, 13.151]], "the_16_nearest_atoms_from_the_guest_by_charge_Å": {"+2": [["Se", 0.01, -1.93, 1.73], ["Se", -1.67, 0.98, 1.72], ["Se", 0.0, 1.93, -1.73], ["Se", -1.67, -0.97, -1.73], ["Se", 1.68, -0.97, -1.73], ["Se", 1.68, 0.98, 1.73], ["W", -1.66, -0.96, 3.37], ["W", 1.67, -0.96, 3.37], ["W", 0.0, 1.93, 3.37], ["W", -1.66, 0.96, -3.37], ["W", 0.01, -1.92, -3.37], ["W", 1.67, 0.96, -3.37], ["Se", -3.3, -1.9, 1.69], ["Se", -3.3, 1.9, -1.69], ["Se", 3.31, -1.9, 1.69], ["Se", 3.31, 1.9, -1.69]], "+1": [["Se", 0.0, -1.93, 1.73], ["Se", 0.0, 1.93, -1.73], ["Se", -1.67, 0.97, 1.73], ["Se", 1.68, -0.97, -1.73], ["Se", -1.68, -0.97, -1.73], ["Se", 1.68, 0.98, 1.73], ["W", 1.66, -0.95, 3.37], ["W", -1.66, 0.96, -3.38], ["W", -1.66, -0.95, 3.38], ["W", 0.0, 1.92, 3.37], ["W", 0.0, -1.92, -3.38], ["W", 1.67, 0.96, -3.38], ["Se", -3.3, -1.9, 1.7], ["Se", -3.3, 1.9, -1.7], ["Se", 3.31, -1.9, 1.7], ["Se", 3.31, 1.9, -1.7]], "0": [["Se", 0.0, -1.92, 1.73], ["Se", 0.0, 1.93, -1.72], ["Se", 1.67, -0.96, -1.73], ["Se", -1.67, 0.97, 1.73], ["Se", -1.69, -0.96, -1.73], ["Se", 1.68, 0.98, 1.73], ["W", 0.0, -1.91, -3.38], ["W", 1.65, -0.95, 3.38], ["W", -1.65, 0.96, -3.38], ["W", 0.0, 1.92, 3.38], ["W", -1.66, -0.95, 3.39], ["W", 1.66, 0.97, -3.39], ["Se", 0.0, -3.81, -1.7], ["Se", 3.3, -1.9, 1.71], ["Se", -3.31, -1.9, 1.71], ["Se", -3.3, 1.92, -1.71]]}}}, "notes": {"on all the methods": ["Charges from +2 to 0 were calculated, in a supercell of 54 atoms whose images lie 9.9 Å apart. There, at one mean-value k-point, away from Γ, VASP relaxed 44 defect structures with PBEsol, and then, with r²SCAN+rVV10, the best at each charge that the defect held. A relaxation stops, often at its first step in the second functional, once it is predicted to gain under 4 meV more in the first or 8 meV in the second (16 after its first step), and that gain is counted. One that runs out of steps may have up to 50 meV left. The size correction (after Kumagai and Oba) uses a static permittivity of 6.4 to 14.6 by axis. That correction takes the crystal as uniform, and served for the search's comparisons of sites, structures and spins in PBEsol and r²SCAN+rVV10, and for relaxation energies. For the formation energies and levels it was then replaced, in each functional and supercell, by a like correction for a Gaussian charge in a stack of dielectric slabs, one for each layer, with 0.7 Å of vacuum between them and the same overall permittivities. That includes a dipole across the nearest gap between layers, whose size was matched to the far atoms' potentials. None of the tests against measurements used the slabs. Of the structures in PBEsol, 36 began from random places, at charges of +2, +1 and 0. Where PBEsol left other forms near the best there, the lowest few were relaxed in r²SCAN+rVV10 too. That stage found no clearly lower state that is counted.", "Each layer's mean position in its plane was held, since in a supercell one defect can make whole layers slide, as it couldn't in a large crystal. No run was made at a negative charge, since the search stops where PBEsol shows no level of the defect's own for more electrons, so such a state isn't ruled out.", "Only its likeliest places and some random ones were calculated, so a lower one may have been missed.", "A guest that takes a host atom's site, and leaves that atom between the others, can count as this defect too, but the search often misses such forms. The values aren't compared with those of the two as separate defects, which may cost less.", "Only the nearest neighbours are listed, so longer bonds may be left out.", "Every value leaves out spin–orbit coupling, which in r²SCAN+rVV10 narrows the host's gap by 0.08 eV (7%).", "The host was relaxed with its symmetry kept. On a coarser k-mesh that both codes took, VASP's gap with the supercell's PAW files differs from our DFT code's in HSE06 by +0.019 eV (+1.3%), and in DD-RSH-CAM by +0.040 eV (+2.7%).", "DD-RSH-CAM's share of exact exchange comes from the electronic permittivity in r²SCAN, and wasn't made self-consistent. Fitted to the screening in the random-phase approximation on r²SCAN's bands, its inverse range is 1.36 Å⁻¹.", "The search can still miss a lower structure. In 91 settled defects of a random sample, twelve further random starting structures at each charge that they held lowered the least energy at some Fermi level by over 0.1 eV in 11, in r²SCAN's first supercell. The median of those falls was 0.4 eV (17% of the gap), and the largest 1.9 eV. Counting unstable charges too, 27 of 424 states fell by over 0.1 eV. This record's values include no such further random structures.", "To scale any error here, 0.1 eV is 6.7% of this crystal's gap in HSE06. The tests and other runs of ours that the methods' notes cite mostly used earlier builds of the programs."], "on r²SCAN+rVV10": ["Aligned by the mean electrostatic potential, HSE06's valence-band top lies 0.20 eV below r²SCAN+rVV10's, and its conduction-band bottom 0.18 eV above r²SCAN+rVV10's, whose gap is 1.12 eV with the supercell's settings. Unless it is said below, a deep level stays put while those edges move, so its depth changes by that edge's shift.", "With r²SCAN+rVV10, VASP also relaxed the states that are stable or nearly so in a larger supercell, of 114 atoms whose images lie 14.4 Å apart, and corrected them likewise. That changed their energies by +0.03 eV at +2, −0.04 eV at +1 and −0.11 eV at 0. In that cell they and the perfect crystal were last relaxed with four k-points in place of one, which by itself changed their energies by up to 0.01 eV, except that a state with a trapped or a widely spread carrier kept one, and takes that change from a state without it. The results include those changes, while the structures and the relaxation that follows a capture are the first cell's. Any other charge takes the change of the nearest one that was repeated. Counting from the valence-band top, the first cell alone gave (+2/+1) at 1.21 eV; (+1/0) at 1.47 eV. Not all of that is settled.", "At a charge of +1 and 0 the electron has a wide orbital made of the band's own states, so that electron's energy is counted from the conduction-band bottom, and moves with it from r²SCAN to HSE06. It isn't clear whether one of its orbitals shifts with a band edge from r²SCAN to HSE06, which leaves its donor level and its acceptor level unsettled.", "At a charge of +2, it has 6 Se at 2.59 Å. At a charge of +1, with one unpaired electron, it has 6 Se at 2.60 Å. At a charge of 0, it has 6 Se at 2.58 to 2.61 Å.", "From its element at 0 K, whatever else that would form, it costs 2.03 eV less.", "The following capture's numbers are only for information, and aren't settled, since a carrier has a wide orbital, which so small a cell confines. At a charge of +1 the defect can capture a hole from the valence-band top, which frees 1.15 eV. The atoms then move, by 1.1 amu^½ Å in mass-weighted distance, and give 0.02 eV to phonons, so the emission peaks at 1.12 eV. They relax too little within the cell for the phonons' energy to be told from noise, but by a classical estimate the band is 0.08 eV wide at half its height at 300 K. As it came, that energy is 18 meV, for a Huang–Rhys factor of 1.4, which is only for information. The two states' parabolas cross 13.2 eV up, which is the classical barrier to capture without light. Any error in HSE06's gap passes into these energies.", "These numbers aren't settled, and are only for information. Counted from the valence-band top, the runs put the level (+1/0) at 1.40 eV.", "The chemical potentials rest on energies at 0 K in r²SCAN+rVV10, by our DFT code, of the elements, the host and any competing phases, each relaxed within its symmetry and searched for lower magnetic states in small cells. Those phases were picked from lists of known and predicted crystals by earlier calculations and learned potentials' estimates, so one may have been missed. Unmeasured cells that seem to be only the host with a little of the guest weren't counted."], "on HSE06": ["Our DFT code then relaxed the perfect cell and three of the defect's structures in HSE06, on the same lattice but without dispersion forces. The perfect cell's atoms moved by up to 0.01 Å, which gained 0.03 eV, and the defect's structures were given the same moves beforehand. The valence-band top and the gap of 1.51 eV are HSE06's by our DFT code for the crystal's own cell, whose atoms were relaxed likewise, but on a k-mesh and with its symmetry kept. That widened the gap by 0.01 eV.", "A carrier is widely spread in the hybrid. Such an electron's level is less sure.", "At each structure's end our DFT code searched for a lower electronic state, with the net spin free. The atoms were held in that search, so it can miss a state that is lower only once they have moved. For the states that count it found none more than 0.03 eV lower.", "With r²SCAN+rVV10, VASP also relaxed the states that are stable or nearly so in a larger supercell, of 114 atoms whose images lie 14.4 Å apart, and corrected them likewise. That changed their energies by +0.03 eV at +2, −0.04 eV at +1 and −0.11 eV at 0. In that cell they and the perfect crystal were last relaxed with four k-points in place of one, which by itself changed their energies by up to 0.01 eV, except that a state with a trapped or a widely spread carrier kept one, and takes that change from a state without it. HSE06 wasn't run in that cell, and its energies at those charges are given the same changes. Any other charge takes the change of the nearest one that was repeated.", "As the Fermi level rises through the gap, the defect's charge goes from +2 to +1, then 0. (+2/+1) lies 1.01 eV above the valence-band top and 0.51 eV below the conduction-band bottom. (+1/0) lies 1.28 eV above the valence-band top and 0.24 eV below the conduction-band bottom. No negative state was found to be stable in the gap.", "Counting from the valence-band top, the study from r²SCAN+rVV10's energies, in HSE06's gap of 1.50 eV on r²SCAN's structure, has (+2/+1) at 1.15 eV; (+1/0) at 1.40 eV. Not all of that study's levels are settled.", "At a charge of +2, it has 6 Se at 2.60 Å. At a charge of +1, with one unpaired electron, it has 6 Se at 2.60 Å. At a charge of 0, it has 6 Se at 2.60 Å.", "The defect's own relaxation in HSE06 gained 0.00 eV at +2, 0.00 eV at +1 and 0.01 eV at 0. At a charge of 0 a carrier has a wide orbital, which in so small a cell gains up to 0.12 eV too much by exchange with itself, so it may be bound that much less.", "The following capture's numbers are only for information, and aren't settled, since a carrier has a wide orbital, which so small a cell confines. At a charge of +1 the defect can capture a hole from the valence-band top, which frees 1.01 eV. The atoms then move, by 1.2 amu^½ Å in mass-weighted distance, and give 0.02 eV to phonons, so the emission peaks at 0.99 eV. They relax too little within the cell for the phonons' energy to be told from noise, but by a classical estimate the band is 0.07 eV wide at half its height at 300 K. As it came, that energy is 20 meV, for a Huang–Rhys factor of 0.8, which is only for information. The two states' parabolas cross 14.3 eV up, which is the classical barrier to capture without light. Any error in HSE06's gap passes into these energies."], "on DD-RSH-CAM": ["Our DFT code then relaxed the perfect cell and three of the defect's structures in DD-RSH-CAM, on the same lattice but without dispersion forces. The perfect cell's atoms moved by up to 0.01 Å, which gained 0.02 eV, and the defect's structures were given the same moves beforehand. The valence-band top and the gap of 1.51 eV are DD-RSH-CAM's by our DFT code for the crystal's own cell, whose atoms were relaxed likewise, but on a k-mesh and with its symmetry kept. That widened the gap by 0.01 eV. DD-RSH-CAM's share of exact exchange falls from 100% at short range to 8% at long range, which is the inverse of the crystal's electronic permittivity, and is half way between at 0.4 Å. Where a band edge is made of d levels whose shell isn't full, DD-RSH-CAM's gap can be far too wide: by 1 to 3 eV in the monoxides from MnO to NiO (Liu et al., 2020, J. Phys.: Condens. Matter 32, 015502). In our tests it is 0.7 eV too wide in TiO₂, whose shell is empty, and in LiCoO₂, whose cobalt has no moment, it is 6.5 eV where HSE06 gives 4.2.", "A carrier is widely spread in the hybrid. Such an electron's level is less sure.", "At each structure's end our DFT code searched for a lower electronic state, with the net spin free. The atoms were held in that search, so it can miss a state that is lower only once they have moved. For the states that count it found none more than 0.03 eV lower.", "With r²SCAN+rVV10, VASP also relaxed the states that are stable or nearly so in a larger supercell, of 114 atoms whose images lie 14.4 Å apart, and corrected them likewise. That changed their energies by +0.03 eV at +2, −0.04 eV at +1 and −0.11 eV at 0. In that cell they and the perfect crystal were last relaxed with four k-points in place of one, which by itself changed their energies by up to 0.01 eV, except that a state with a trapped or a widely spread carrier kept one, and takes that change from a state without it. DD-RSH-CAM wasn't run in that cell, and its energies at those charges are given the same changes. Any other charge takes the change of the nearest one that was repeated.", "As the Fermi level rises through the gap, the defect's charge goes from +2 to +1, then 0. (+2/+1) lies 0.97 eV above the valence-band top and 0.54 eV below the conduction-band bottom. (+1/0) lies 1.23 eV above the valence-band top and 0.27 eV below the conduction-band bottom. No negative state was found to be stable in the gap.", "Counting from the valence-band top, the study from r²SCAN+rVV10's energies, in HSE06's gap of 1.5 eV, has (+2/+1) at 1.15 eV; (+1/0) at 1.40 eV. That puts (+2/+1) 0.36 eV and (+1/0) 0.10 eV below HSE06's conduction-band bottom. Not all of that study's levels are settled.", "At a charge of +2, it has 6 Se at 2.59 Å. At a charge of +1, with one unpaired electron, it has 6 Se at 2.60 Å. At a charge of 0, it has 6 Se at 2.59 to 2.61 Å.", "The defect's own relaxation in DD-RSH-CAM gained 0.00 eV at +2, 0.00 eV at +1 and 0.00 eV at 0. At a charge of 0 a carrier has a wide orbital, which in so small a cell gains up to 0.15 eV too much by exchange with itself, so it may be bound that much less.", "The following capture's numbers are only for information, and aren't settled, since a carrier has a wide orbital, which so small a cell confines. At a charge of +1 the defect can capture a hole from the valence-band top, which frees 0.97 eV. The atoms then move, by 1.3 amu^½ Å in mass-weighted distance, and give 0.02 eV to phonons, so the emission peaks at 0.94 eV. They relax too little within the cell for the phonons' energy to be told from noise, but by a classical estimate the band is 0.08 eV wide at half its height at 300 K. As it came, that energy is 22 meV, for a Huang–Rhys factor of 1.0, which is only for information. The two states' parabolas cross 9.8 eV up, which is the classical barrier to capture without light. Any error in DD-RSH-CAM's gap passes into these energies."]}, "run_times": ["HSE06 single point, with a search for lower states, in our DFT code, 2 runs (54 to 55 atoms): 137 to 357 s each on 8 vCPUs (AMD EPYC).", "HSE06 relaxation, with a search for lower states, in our DFT code, 4 runs (54 to 55 atoms): 189 to 1,038 s each on 8 vCPUs (AMD EPYC).", "HSE06 band edges of the host in our DFT code (6 atoms): 7 s on 16 vCPUs (AMD EPYC).", "HSE06 relaxation of the host's own cell in our DFT code (6 atoms): 26 s on 8 vCPUs (Intel Xeon).", "HSE06 band edges of the host in our DFT code (6 atoms): 41 s on 8 vCPUs (Intel Xeon).", "DD-RSH-CAM single point, with a search for lower states, in our DFT code, 2 runs (54 to 55 atoms): 153 to 398 s each on 8 vCPUs (AMD EPYC).", "DD-RSH-CAM relaxation, with a search for lower states, in our DFT code, 4 runs (54 to 55 atoms): 185 to 1,389 s each on 8 vCPUs (AMD EPYC, Intel Xeon).", "DD-RSH-CAM band edges of the host in our DFT code (6 atoms): 7 s on 16 vCPUs (AMD EPYC).", "DD-RSH-CAM relaxation of the host's own cell in our DFT code (6 atoms): 17 s on 8 vCPUs (Intel Xeon).", "DD-RSH-CAM band edges of the host in our DFT code (6 atoms): 17 s on 8 vCPUs (AMD EPYC).", "HSE06 single point of a reference in our DFT code (2 atoms): 37 s on 8 vCPUs (Intel Xeon).", "r²SCAN+rVV10 single point, with a search for lower states, in our DFT code, 4 runs (54 to 55 atoms): 93 to 244 s each on 8 vCPUs (AMD EPYC, Intel Xeon).", "r²SCAN+rVV10 single point of a reference in our DFT code (2 atoms): 5 s on 8 vCPUs (Intel Xeon)."]}